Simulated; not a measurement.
{"formula": "CuCr2PuO8", "space_group": "Cmmm", "property": "magnetic ground state among collinear orders", "method": {"name": "r²SCAN+U (U = 1 eV on Cr)", "program": "dft", "known_error": "On oxides and halides with a U in our tests, it told rightly whether a magnet has a net moment or is an antiferromagnet in 158 of 184, missed measured ordered moments by 0.3 μB on average, and gave an order to 10 of 11 that really have none."}, "notes": ["The moments are spins alone, and a site's is that within a sphere whose radius is about 0.4 of its atom's shortest bond.", "A label such as O1 counts that element's sites, in the structure's order.", "The values with spin–orbit coupling rest on a further run, with no atom moved and the spins started along c. All the others leave it out. A small change in an actinide's spin doesn't show that the coupling matters little.", "The polarisation is averaged over about 0.1 eV.", "r²SCAN binds monovalent Cu in oxides too weakly against divalent Cu and the metal, by about 0.1 eV for each Cu atom in our test against measurement. So it makes Cu₂O unstable against CuO and Cu, though the real one is stable.", "A partly filled 5f shell has several states in r²SCAN, and a calculation can end in one that is up to 0.1 eV per atom above the lowest, with another gap and another ranking of the magnetic orders.", "The moments on plutonium are the spins alone, without the orbital moment, which opposes the spin and is usually as large or larger. The real moments on plutonium, and their order, may be quite different, or they may vanish."], "caution": "Some of these results are doubtful; see the notes after them.", "values": {"magnetic_order": "ferrimagnetic", "kind_of_order_is_decided_in_this_method": true, "net_moment_μB_per_formula_unit": 5.0, "magnetisation_T": 0.45, "site_moments_μB": {"Cu": -0.85, "Cr": 1.97, "Pu": 2.38, "O1": -0.31, "O2": -0.13, "O3": -0.24}, "spin_polarisation_at_fermi_level_percent": 100, "whole_band_gap_of_the_insulating_spin_eV": 2.04, "with_spin_orbit": {"sizes_of_spin_moments_μB": {"Cu": 0.84, "Cr": 1.98, "Pu": 2.18, "O": {"from": 0.1, "to": 0.31}}, "net_spin_moment_μB_per_formula_unit": 4.91}, "without_it_on_the_same_k_points": {"sizes_of_spin_moments_μB": {"Cu": 0.85, "Cr": 1.97, "Pu": 2.38, "O": {"from": 0.13, "to": 0.31}}, "net_spin_moment_μB_per_formula_unit": 5.0}, "list_of_orders": [{"order": "the ground state's order (spins opposed in none of the Cr–Cr pairs at 2.85 Å, all of the Cu–Pu pairs at 2.99 Å, all of the Cr–Cu pairs at 3.57 Å, all at 3.62 Å and none of the Cr–Pu pairs at 3.63 Å)", "energy_meV_per_magnetic_atom": 0}, {"order": "spins opposed in none of the Cr–Cr pairs at 2.85 Å, half of the Cu–Pu pairs at 2.99 Å, all of the Cr–Cu pairs at 3.57 Å, all at 3.62 Å and half of the Cr–Pu pairs at 3.63 Å", "energy_meV_per_magnetic_atom": 48}, {"order": "spins opposed in none of the Cr–Cr pairs at 2.85 Å, all of the Cu–Pu pairs at 2.99 Å, all of the Cr–Cu pairs at 3.57 Å, none at 3.62 Å and none of the Cr–Pu pairs at 3.63 Å", "energy_meV_per_magnetic_atom": 66}, {"order": "Cr opposed to Cu and Pu (spins opposed in none of the Cr–Cr pairs at 2.85 Å, none of the Cu–Pu pairs at 2.99 Å, all of the Cr–Cu pairs at 3.57 Å, all at 3.62 Å and all of the Cr–Pu pairs at 3.63 Å) (1.9 μB on Pu)", "energy_meV_per_magnetic_atom": 77}, {"order": "spins opposed in all of the Cr–Cr pairs at 2.85 Å, half of the Cu–Pu pairs at 2.99 Å, half of the Cr–Cu pairs at 3.57 Å, half at 3.62 Å and none of the Cr–Pu pairs at 3.63 Å", "energy_meV_per_magnetic_atom": 128}, {"order": "Cu and Cr opposed to Pu (spins opposed in none of the Cr–Cr pairs at 2.85 Å, all of the Cu–Pu pairs at 2.99 Å, none of the Cr–Cu pairs at 3.57 Å, none at 3.62 Å and all of the Cr–Pu pairs at 3.63 Å)", "energy_meV_per_magnetic_atom": 149}]}, "structure": {"cell": {"a": 6.543, "b": 6.659, "c": 5.975}, "sites": [["Cu", "2a", 0, 0, 0], ["Cr", "4l", 0, 0.5, 0.2381], ["Pu", "2d", 0, 0, 0.5], ["O", "4i", 0, 0.3169, 0], ["O", "4j", 0, 0.3168, 0.5], ["O", "8o", 0.2051, 0, 0.243]], "relaxed_in": "r²SCAN+U (U = 1 eV on Cr)", "starting_structure": "a calculated one from the Alexandria database"}, "ground_state": {"method": "r²SCAN+U", "program": "dft", "energy_above_hull_meV_per_atom": 99}, "notes_on_the_results": {"notes": ["By their coarse meshes of k-points, the list's energies can be several meV off.", "Spins are parallel out to 2.85 Å, and opposed in all of the Cu–Pu pairs at 2.99 Å and in none of the Cr–Cr pairs at 3.13 Å.", "This is the lowest state found from 27 collinear starts. The list's distances and energies, per Cu or Cr or Pu atom, are from rougher runs with fewer k-points, on the structure relaxed from parallel spins. Some spins of a parallel start turned over by themselves, so there is no relaxed parallel state to compare with. The list leaves out further states, from +80 up.", "The electrons with a U may settle in several states, and this is the lowest that a search found in this cell.", "It is a half-metal, with its gap in the minority spin. r²SCAN puts the filled 5f levels of plutonium too high and the empty ones too low, which can close a gap, and then makes its magnetic order and spin polarisation unreliable.", "The crystal comes out as a metal with its U, which suits insulators: a U favours moments, and an order of charges or orbitals that would open a gap can be missed."]}}